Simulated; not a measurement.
{"formula": "NaNbN2", "space_group": "R-3m", "property": "lattice thermal conductivity", "of": {"temperature_K": 300}, "method": {"name": "harmonic phonons by finite displacements in r²SCAN", "program": "Our DFT code for the forces and phonopy 4.13 for the interpolation, with our own scripts for the force constants and sums", "known_error": "In our tests of r²SCAN, 11 of 136 crystals with a measured structure had an imaginary mode, and in 7 crystals whose lowest mode was at 20i to 73i cm⁻¹, VASP's lay within 9 cm⁻¹ of it."}, "notes": ["Wavevectors q are in the reciprocal axes of the conventional cell.", "The remaining notes are on the crystal's structure and ground state.", "A real form can lie above another if it is made at high pressure or temperature. DFT can also misrank two forms, as r²SCAN puts rutile above anatase, and hcp Co above bcc.", "The gap in r²SCAN is typically 20 to 30% too narrow, by our tests."], "values": {"conductivity_W_per_m_K": null}, "structure": {"cell": {"a": 3.126, "c": 16.883}, "sites": [["Na", "3a", 0, 0, 0], ["Nb", "3b", 0, 0, 0.5], ["N", "6c", 0, 0, 0.2312]], "relaxed_in": "r²SCAN", "starting_structure": "a calculated one from the Materials Project"}, "ground_state": {"method": "r²SCAN", "program": "our DFT code", "energy_above_hull_meV_per_atom": 12, "magnetic_order": "none"}, "notes_on_the_results": {"notes": ["No conductivity was calculated, since the Boltzmann equation needs every phonon to be real.", "There are imaginary modes at 8 of the 8 wavevectors that were calculated. The lowest calculated mode is 155i cm⁻¹ at q = (0, 1/2, 1). It has 89% of its kinetic energy on Nb, and moves the atoms mostly perpendicular to c. Nb moves furthest. So the crystal would distort at 0 K, unless zero-point motion prevents it. Heat can make such a structure stable, which harmonic phonons can't show.", "The remaining notes are on the crystal's structure and ground state.", "The crystal lies 12 meV per atom above another structure of this formula, one from our own calculations in space group P2/c."]}, "run_times": {"this_property": ["Our DFT code, r²SCAN single point, 26 runs: from 6 s (4 atoms, 512 k-points) to 53 s (16 atoms, 128 k-points) on 4 vCPUs, summing to 7.2 min.", "Our DFT code, r²SCAN single point, 8 runs (16 atoms, 128 k-points): 7 to 13 s each on 16 vCPUs, summing to 81 s.", "Our DFT code, r²SCAN DFPT permittivity and Born charges with their ground state (4 atoms, 338 k-points, further k-points of its own for the field's response): 11 s on 4 vCPUs (Intel Xeon 6975P-C).", "phonopy, phonon spectrum and thermal properties from given force constants (4 atoms): 3 s on 4 vCPUs (AMD EPYC).", "phonopy, phonon density of states from given force constants (4 atoms): 2 s on 4 vCPUs (AMD EPYC).", "Together these used 51 vCPU-minutes."]}}